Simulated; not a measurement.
{"formula": "C9H10ClFO2S", "space_group": "P-1", "property": "orbital make-up of the electronic states", "method": {"name": "r²SCAN+rVV10, with Löwdin's projections of the states", "program": "our DFT code", "known_error": "In our tests on 61 crystals, our DFT code and VASP agreed within 0.05 eV on a centre and 1 point on a share nine times in ten, but another choice of orbitals often changes a share by 10 to 60% of itself, and typically moves a centre by 0.1 eV, or by 0.3 for an early metal's d and 0.7 for a metal's p."}, "notes": ["Our DFT code projects the states on free atoms' orbitals, made orthogonal by Löwdin's method, and our own script averages over energy, so counts and shares are approximate.", "A shell's centre is the mean energy of the middle 80% of its filled states, over all its element's atoms, and its marks are the means around their 10% and 90% points. Its count includes its share of the bonds, so a formally empty shell has one too.", "What a shell has below the lowest energy that is counted, as in the 2s bands of N, O and F, is left out, so its count can be short.", "Energies are from the valence-band top, and states are counted down to −12 eV. A shell may have gaps between its marks, so its centre is a mean and needn't be a level. Weight in a distant band can pull a mark far out, and the centre too.", "The shares of the highest filled and the lowest empty state are means over any states that are degenerate with them. Those within 0.3 eV can differ, since a flatter band nearby can outweigh that state.", "The rest of the states lies in shells that aren't named, such as most elements' outer s, or in no orbital, as between the atoms.", "The remaining notes are on the crystal's structure and ground state.", "In a crystal of molecules, the gap in r²SCAN+rVV10 was typically 35 to 45% narrower than by G₀W₀ in our tests."], "structure": {"cell": {"a": 5.638, "b": 7.609, "c": 11.733, "alpha": 74.09, "beta": 87.01, "gamma": 88.74}, "sites": [["C", "2i", 0.068, 0.187, 0.0837], ["C", "2i", 0.1067, 0.5564, 0.801], ["C", "2i", 0.1078, 0.3545, 0.2277], ["C", "2i", 0.146, 0.7221, 0.9443], ["C", "2i", 0.197, 0.2272, 0.1707], ["C", "2i", 0.2083, 0.22, 0.4592], ["C", "2i", 0.2366, 0.5952, 0.8884], ["C", "2i", 0.2435, 0.103, 0.6765], ["C", "2i", 0.3399, 0.2403, 0.5647], ["H", "2i", 0.0153, 0.2229, 0.4736], ["H", "2i", 0.0543, 0.1238, 0.6924], ["H", "2i", 0.1338, 0.0894, 0.0374], ["H", "2i", 0.1697, 0.4553, 0.7571], ["H", "2i", 0.2667, 0.0957, 0.4355], ["H", "2i", 0.28, 0.9628, 0.6733], ["H", "2i", 0.3058, 0.3781, 0.575], ["H", "2i", 0.3657, 0.1587, 0.1931], ["H", "2i", 0.3254, 0.715, 0.4169], ["H", "2i", 0.4034, 0.5256, 0.9137], ["O", "2i", 0.1566, 0.5752, 0.3633], ["O", "2i", 0.4152, 0.7871, 0.4579], ["S", "2i", 0.2815, 0.415, 0.3337], ["Cl", "2i", 0.388, 0.1334, 0.8032], ["F", "2i", 0.2701, 0.7572, 0.0306]], "relaxed_in": "r²SCAN+rVV10", "starting_structure": "a measured one from the Crystallography Open Database"}, "values": {"filled_shells": {"C 2p": {"electrons_per_atom": 2.8, "centre_eV": -4.99, "lower_mark_eV": -9.3, "upper_mark_eV": -1.1}, "H 1s": {"electrons_per_atom": 0.7, "centre_eV": -5.82, "lower_mark_eV": -10.0, "upper_mark_eV": -2.6}, "O 2p": {"electrons_per_atom": 4.8, "centre_eV": -3.17, "lower_mark_eV": -7.5, "upper_mark_eV": -0.7}, "S 3p": {"electrons_per_atom": 2.8, "centre_eV": -4.7, "lower_mark_eV": -8.0, "upper_mark_eV": -0.5}, "Cl 3p": {"electrons_per_atom": 5.1, "centre_eV": -2.52, "lower_mark_eV": -5.6, "upper_mark_eV": -1.4}, "F 2p": {"electrons_per_atom": 5.3, "centre_eV": -5.84, "lower_mark_eV": -9.0, "upper_mark_eV": -3.0}}, "shares_within_0.3_eV_of_the_valence_band_top_percent": {"O 2p": 35, "C 2p": 34, "S 3p": 17, "F 2p": 3, "H 1s": 2, "Cl 3p": 1, "the rest": 8}, "shares_within_0.3_eV_of_the_conduction_band_bottom_percent": {"C 2p": 83, "S 3p": 4, "F 2p": 1, "Cl 3p": 1, "O 2p": 1, "H 1s": 1, "the rest": 9}, "shares_of_the_highest_filled_state_percent": {"O 2p": 37, "C 2p": 30, "S 3p": 18, "H 1s": 3, "F 2p": 3, "Cl 3p": 1, "the rest": 7}, "shares_of_the_lowest_empty_state_percent": {"C 2p": 91, "the rest": 8}}, "ground_state": {"method": "r²SCAN+rVV10", "program": "our DFT code", "energy_above_hull_meV_per_atom": 240, "magnetic_order": "none"}, "notes_on_the_results": {"notes": ["The remaining notes are on the crystal's structure and ground state.", "Its volume ends 7% smaller than in the measured structure from which it began. The calculation leaves out thermal and zero-point expansion."]}, "run_times": {"this_property": ["Our DFT code, r²SCAN+rVV10 single point with density of states (48 atoms, 60 k-points, 400-point k-mesh for the density of states): 66 s on 16 vCPUs (AMD EPYC)."]}}